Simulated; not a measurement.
{"property": "core-level binding energies and their shifts (XPS)", "surface": "bare W(110)", "species": "CF3COOH (trifluoroacetic acid), adsorbed whole. 1 of its C is bonded to 1 W of the surface; 1 of its O is bonded to 2 W of the surface; 1 of its O is bonded to 1 W of the surface.", "structure_from": "r²SCAN+rVV10 in our DFT code relaxed it, after a search with a learned potential. It's the lowest structure found in which the adsorbate stays whole, and its reactions, which may lead lower, weren't searched for. In that functional it lies at -2.50 eV from the clean slab and the free adsorbate.", "series": ["Core levels after adsorption of the carboxylic acids, RCOOH, on bare W(110), changing the group R", "Core levels after adsorption of CF3COOH on the close-packed faces of bare metals, changing the metal", "Core levels after adsorption of CF3COOH on the metals, nitrides and oxides that meet in selective deposition, changing the surface"], "slab": "The slab was cut from the bulk crystal, with 4 atomic layers. The lowest 2 are held at the bulk's places. Here its cell has 64 W, 2 O, 2 C, 3 F and H in all, on 1.13 nm², which makes 0.88 of the added species per nm².", "definition": "A binding energy is the energy that takes one electron out of that atom's core shell, with the other electrons relaxed and the nuclei held, as in the main line of an X-ray photoelectron spectrum (XPS). It counts from the Fermi level. For a shift from a gas, the clean face's work function is added. A shift is this line less the other, so that a positive one is a higher binding energy. Its initial-state part is the change in the depth of the shell's Kohn–Sham level without a hole, and its final-state part is the rest, which is negative where the hole is better screened. Satellites, multiplets and vibrations are left out.", "method": "Plane-wave PAW DFT in VASP 6.6.1, in r²SCAN, RPBE and PBEsol, all on that one structure, with a cutoff of 450 eV, real-space projectors, Gaussian smearing of 0.15 eV, a Γ-centred 3×3 mesh, and the Coulomb kernel cut off across the vacuum. The PAW files are W_sv_GW, O, C, F and H. Each energy is the difference of two self-consistent total energies, with and without the hole (ΔSCF). The hole is spherical and has no spin, and the rest of the core is frozen. The runs have no spin. The electron goes to the Fermi level. Our own classical correction, for a charge and its mirror image with the calculated dipole, takes out the repulsion of the hole's periodic images. Charges are Bader's, from critic2, and count the hole's own. They're only a rough guide to a shift, since a hole makes its atom's basin swell, and the border between two atoms of one element moves easily. So a species' gain of Bader electrons overstates what the hole draws from the slab, most of all where its atom is bonded to the surface. A bond here is a distance within about 0.4 Å of the sum of two covalent radii.", "scale": "The calculation gives only differences, so each functional is made to match one measured line of each element, which no shift depends on: O 1s at 539.9 eV in H2O gas (as given by Ozaki et al., 2016); C 1s at 290.84 eV in CH4 gas (as given by Wang and Chong, 2025); F 1s at 694.31 eV in HF gas (as given by Beach, 1985); W 4f7/2 at 31.4 eV from the Fermi level in tungsten (as given by the X-Ray Data Booklet).", "known_errors": "Our lab check was on faces of metals, clean and with atoms or small molecules. r²SCAN missed 19 measured shifts of the substrate's own top atoms by 0.07 eV on average, or 20% of their mean size (RPBE by 0.06 eV and PBEsol by 0.06 eV), and by 0.1 at most, and had the right sign in 15 of the 15 of 0.2 eV or more. It missed 34 binding energies by 0.20 eV on average, or 0.05% (RPBE by 0.26 eV and PBEsol by 0.27 eV), and by 0.7 at most. In a change of those from one species or surface to another it missed by 0.29 eV, or 23% of the changes' mean size. That met our own marks. It had no case like this one, with such a species on this sort of substrate, so these values' errors may be larger. On the molecules by which we chose the PAW files, r²SCAN's shifts differed on average from those of all-electron PySCF, whose whole core relaxes, by 0.03 eV for O (2%; 8 molecules; 0.05 eV in the final-state part alone), 0.05 eV for C (1%; 10 molecules; 0.03 eV in the final-state part alone), 0.03 eV for F (3%; 8 molecules; 0.01 eV in the final-state part alone) and 0.07 eV for W (1%; 4 molecules; 0.03 eV in the final-state part alone). In tests on Al, Cu or Ru, a line moved by 0.02 eV on average and 0.07 at most with the holes twice as far apart, at the same coverage (6 holes, in PBEsol); by 0.01 eV on average and 0.02 at most with a finer k-mesh (6 holes, in PBEsol); by 0.04 eV on average and 0.14 at most with a cutoff of 600 eV and exact projectors (6 holes, in r²SCAN). At the top of a tall species the holes' distance moved one by 0.11 eV. No thicker slab of a metal was tested. No shift of a surface species from a free molecule was checked against measurements, and such a one also has the error of the face's vacuum level. The lines are for this coverage, and include the field of the species in the other cells. In three PBEsol tests outside metals, a quarter of the coverage moved a line by 0.14 to 0.37 eV, or 14 to 27% of the species' change to the vacuum level. A line also depends on its structure: bonds 0.02 Å shorter moved one molecule's Hf 4f by 0.22 eV.", "substrate": {"about": "Its own lines are of a hole in a supercell of 64 atoms of the bulk crystal, at the slab's calculated lattice. The scales' crystals have lattices of their own, so even a pure metal's line can differ a little from the one that sets its scale.", "binding_energy_eV": {"W 4f7/2": {"r²SCAN": 31.39, "RPBE": 31.39, "PBEsol": 31.39}}, "clean_face's_work_function_eV": {"r²SCAN": 4.92, "RPBE": 4.68, "PBEsol": 4.92}, "work_function_with_the_species_in_r²SCAN_eV": 4.85}, "lines": [{"line": "O 1s", "atom": "O1", "which_is": "O in CF3COOH, bonded to C, and to 2 W of the surface", "atoms_like_it_with_itself": 1, "bond_lengths_ang": {"C": [1.43], "surface W": [2.13, 2.18]}, "height_over_the_clean_face's_outermost_heavy_atom_ang": 1.6, "binding_energy_eV": {"r²SCAN": 531.72, "RPBE": 531.74, "PBEsol": 531.93}, "shifts": [{"from": "free CF3COOH's O bonded to C", "eV": {"RPBE": -2.86, "PBEsol": -2.64}, "initial-state_part_in_r²SCAN_eV": 1.25, "final-state_part_in_r²SCAN_eV": -4.08}], "in_r²SCAN": {"bader_charge_without_and_with_the_hole_e": [-1.16, -0.75], "species'_gain_of_bader_electrons_with_the_hole": 0.56, "correction_for_the_hole's_images_already_included_eV": 0.0}}, {"line": "C 1s", "atom": "C2", "which_is": "C in CF3COOH, bonded to 2 O and C, and to W of the surface", "atoms_like_it_with_itself": 1, "bond_lengths_ang": {"O": [1.43, 1.45], "C": [1.52], "surface W": [2.2]}, "height_over_the_clean_face's_outermost_heavy_atom_ang": 1.9, "binding_energy_eV": {"r²SCAN": 286.84, "RPBE": 286.8, "PBEsol": 286.94}, "shifts": [{"from": "free CF3COOH's C bonded to 2 O and C", "eV": {"r²SCAN": -4.65, "RPBE": -4.53, "PBEsol": -4.38}, "initial-state_part_in_r²SCAN_eV": -0.8, "final-state_part_in_r²SCAN_eV": -3.85}], "in_r²SCAN": {"bader_charge_without_and_with_the_hole_e": [0.68, -0.07], "species'_gain_of_bader_electrons_with_the_hole": 0.63, "correction_for_the_hole's_images_already_included_eV": -0.01}}, {"line": "F 1s", "atom": "F3", "which_is": "F in CF3COOH, bonded to C", "atoms_like_it_with_itself": 3, "bond_lengths_ang": {"C": [1.34]}, "height_over_the_clean_face's_outermost_heavy_atom_ang": 3.6, "binding_energy_eV": {"r²SCAN": 687.73, "RPBE": 687.69, "PBEsol": 687.69}, "shifts": [{"from": "free CF3COOH's F bonded to C", "eV": {"r²SCAN": -1.93, "RPBE": -1.99, "PBEsol": -1.92}, "initial-state_part_in_r²SCAN_eV": -0.02, "final-state_part_in_r²SCAN_eV": -1.91}], "in_r²SCAN": {"bader_charge_without_and_with_the_hole_e": [-0.67, 0.05], "species'_gain_of_bader_electrons_with_the_hole": 0.36, "range_of_the_like_atoms'_initial-state_shifts_from_this_one_eV": [-0.01, 0.08], "correction_for_the_hole's_images_already_included_eV": -0.15}}, {"line": "O 1s", "atom": "O4", "which_is": "O in CF3COOH, bonded to H and C, and to W of the surface", "atoms_like_it_with_itself": 1, "bond_lengths_ang": {"H": [0.97], "C": [1.45], "surface W": [2.23]}, "height_over_the_clean_face's_outermost_heavy_atom_ang": 2.2, "binding_energy_eV": {"r²SCAN": 533.52, "RPBE": 533.5, "PBEsol": 533.59}, "shifts": [{"from": "free CF3COOH's O bonded to H and C", "eV": {"r²SCAN": -2.93, "RPBE": -2.98, "PBEsol": -2.81}, "initial-state_part_in_r²SCAN_eV": 0.41, "final-state_part_in_r²SCAN_eV": -3.34}], "in_r²SCAN": {"bader_charge_without_and_with_the_hole_e": [-1.2, -0.86], "species'_gain_of_bader_electrons_with_the_hole": 0.51, "correction_for_the_hole's_images_already_included_eV": -0.01}}, {"line": "C 1s", "atom": "C5", "which_is": "C in CF3COOH, bonded to 3 F and C", "atoms_like_it_with_itself": 1, "bond_lengths_ang": {"F": [1.34, 1.34, 1.36], "C": [1.52]}, "height_over_the_clean_face's_outermost_heavy_atom_ang": 3.3, "binding_energy_eV": {"r²SCAN": 291.71, "RPBE": 291.48, "PBEsol": 291.52}, "shifts": [{"from": "free CF3COOH's C bonded to 3 F and C", "eV": {"r²SCAN": -2.51, "RPBE": -2.56, "PBEsol": -2.48}, "initial-state_part_in_r²SCAN_eV": -0.17, "final-state_part_in_r²SCAN_eV": -2.34}], "in_r²SCAN": {"bader_charge_without_and_with_the_hole_e": [1.86, 0.85], "species'_gain_of_bader_electrons_with_the_hole": 0.5, "correction_for_the_hole's_images_already_included_eV": -0.08}}, {"line": "W 4f7/2", "atom": "W6", "which_is": "surface W bonded to 10 W, and to O of the species", "atoms_like_it_with_itself": 3, "bond_lengths_ang": {"W": "2.69 to 3.20", "species O": [2.23]}, "height_over_the_clean_face's_outermost_heavy_atom_ang": 0.1, "binding_energy_eV": {"r²SCAN": 31.39, "RPBE": 31.4, "PBEsol": 31.41}, "shifts": [{"from": "the substrate's own line", "eV": {"r²SCAN": 0.0, "RPBE": 0.0, "PBEsol": 0.02}, "initial-state_part_in_r²SCAN_eV": 0.18, "final-state_part_in_r²SCAN_eV": -0.18}], "in_r²SCAN": {"bader_charge_without_and_with_the_hole_e": [0.23, -0.33], "correction_for_the_hole's_images_already_included_eV": 0.0}}, {"line": "W 4f7/2", "atom": "W7", "which_is": "surface W bonded to 10 W, and to C of the species", "atoms_like_it_with_itself": 1, "bond_lengths_ang": {"W": "2.69 to 3.33", "species C": [2.2]}, "height_over_the_clean_face's_outermost_heavy_atom_ang": 0.0, "binding_energy_eV": {"r²SCAN": 31.07, "RPBE": 31.08, "PBEsol": 31.09}, "shifts": [{"from": "the substrate's own line", "eV": {"r²SCAN": -0.32, "RPBE": -0.31, "PBEsol": -0.3}, "initial-state_part_in_r²SCAN_eV": -0.16, "final-state_part_in_r²SCAN_eV": -0.16}], "in_r²SCAN": {"bader_charge_without_and_with_the_hole_e": [0.21, -0.37], "correction_for_the_hole's_images_already_included_eV": 0.0}}], "agreement_of_the_functionals": {"shifts_whose_sign_they_agree_on": 6, "shifts_whose_sign_they_disagree_on": 0, "other_shifts_within_0.1_eV_of_zero_in_one_or_more": 1, "their_mean_span": "0.12 eV, or 6% of the shifts' mean size"}, "clean_face's_top_atoms'_binding_energies_in_r²SCAN_eV": ["W bonded to 10 W, 0.0 Å deep: 31.16", "W bonded to 14 W, 2.2 Å deep: 31.40"], "structure": {"about": "In Å, with z along the outward normal. The atoms with lines are numbered, and the rest of the species and the slab's nearest atoms follow.", "cell_ang": [[10.951, 0.0, 0.0], [-3.65, 10.325, 0.0], [0.0, 0.0, 21.0]], "atoms": ["O1 0.00 0.00 0.00", "C2 1.33 0.40 0.34", "F3 2.48 1.57 2.04", "O4 2.13 -0.80 0.56", "C5 1.27 1.11 1.69", "W6 2.75 -1.38 -1.50", "W7 1.87 1.30 -1.60", "F 0.87 0.26 2.66", "F 0.42 2.14 1.67", "H 1.66 -1.42 1.14", "W -0.06 -1.41 -1.59", "W -0.95 1.21 -1.54", "W 3.61 -3.92 -1.61", "W 5.44 -1.33 -1.62", "W 4.56 1.25 -1.63", "W 2.74 2.55 -3.82", "W 0.89 3.82 -1.62", "W 0.90 -0.06 -3.75", "W 1.80 -2.64 -3.76", "W 3.62 -0.05 -3.77", "W 3.64 3.82 -1.63", "W -0.01 2.52 -3.76", "W 4.52 -2.63 -3.77", "W 0.88 -3.94 -1.62", "W 8.16 -1.37 -1.63"]}, "run_times": ["the ground state of a slab in VASP, in PBEsol and then RPBE and then r²SCAN (72 atoms): 2,996 s on 16 vCPUs (AMD EPYC).", "a core hole of a slab in VASP, in PBEsol and then RPBE and then r²SCAN, 7 runs (72 atoms): 3,645 to 8,080 s each on 16 vCPUs (AMD EPYC, Intel Xeon)."]}